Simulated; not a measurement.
{"formula": "Ba2Cu2VF12", "space_group": "P-1", "property": "orbital make-up of the electronic states", "method": {"name": "r²SCAN+U (U = 3 eV on Cu and 1 eV on V), with Löwdin's projections of the states", "program": "our DFT code", "known_error": "In our tests on eleven compounds of Cr to Ni, VASP's U, which acts on other orbitals than our DFT code's, gave the d states 1 to 9 points more of the valence edge, in one made the lowest empty state another band's, and moved the d states' centre up by up to 0.4 eV and the anion's p down by up to 0.6 in the five where those were compared, while another choice of orbitals often changes a share by 10 to 60% of itself."}, "notes": ["Our DFT code projects the states on free atoms' orbitals, made orthogonal by Löwdin's method, and our own script averages over energy, so counts and shares are approximate.", "A shell's centre is the mean energy of the middle 80% of its filled states, over all its element's atoms, and its marks are the means around their 10% and 90% points. Its count includes its share of the bonds, so a formally empty shell has one too.", "What a shell has below the lowest energy that is counted, as in the 2s bands of N, O and F, is left out, so its count can be short.", "Energies are from the valence-band top, and states are counted down to −12 eV, or −17 for Ba 5p. A shell may have gaps between its marks, so its centre is a mean and needn't be a level. Weight in a distant band can pull a mark far out, and the centre too.", "The U lowers the filled states of the shell that it acts on and raises the empty ones, so these figures depend on its size.", "The shares of the highest filled and the lowest empty state are means over any states that are degenerate with them. Those within 0.3 eV can differ, since a flatter band nearby can outweigh that state.", "The rest of the states lies in shells that aren't named, such as most elements' outer s, or in no orbital, as between the atoms. Most metals' empty p shells aren't projected on, so their neighbours' counts and shares take in part of that weight.", "The empty d shell of Ba is projected on for the shares, and not for the counts.", "The d shell of Ba is wide enough to take in part of the neighbours' states, so its weight in the filled states can be too high.", "These states are calculated without spin–orbit coupling, which would split Ba 5p.", "The remaining notes are on the crystal's structure and ground state.", "In our tests on five chlorides and bromides, the gap in r²SCAN with a U was up to 1.5 eV too narrow. We have tested no fluoride, whose gap may be several eV too narrow.", "r²SCAN+U can choose the wrong magnetic order, or give one to a crystal that really has none."], "caution": "The crystal's structure or ground state is in some doubt; see the notes after the results.", "structure": {"cell": {"a": 5.328, "b": 7.045, "c": 7.298, "alpha": 65.52, "beta": 69.27, "gamma": 72.14}, "sites": [["Ba", "2i", 0.2247, 0.2882, 0.2881], ["Cu", "2i", 0.4497, 0.7141, 0.3313], ["V", "1a", 0, 0, 0], ["F", "2i", 0.0325, 0.7409, -0.0044], ["F", "2i", 0.0878, 0.8826, 0.2585], ["F", "2i", 0.2307, 0.4557, 0.5607], ["F", "2i", 0.3254, 0.8474, 0.5323], ["F", "2i", 0.369, 1.0002, 0.8625], ["F", "2i", 0.4639, 0.4122, 0.8679]], "relaxed_in": "r²SCAN+U (U = 3 eV on Cu and 1 eV on V)", "starting_structure": "a calculated one from the Materials Project"}, "values": {"filled_shells": {"Ba 5p": {"electrons_per_atom": 6.0, "centre_eV": -10.17, "lower_mark_eV": -10.3, "upper_mark_eV": -9.3}, "Cu 3d": {"electrons_per_atom": 9.1, "centre_eV": -3.06, "lower_mark_eV": -5.4, "upper_mark_eV": -1.0}, "V 3d": {"electrons_per_atom": 2.7, "centre_eV": -4.08, "lower_mark_eV": -6.1, "upper_mark_eV": 0.0}, "F 2p": {"electrons_per_atom": 5.7, "centre_eV": -3.48, "lower_mark_eV": -5.5, "upper_mark_eV": -1.6}}, "shares_within_0.3_eV_of_the_valence_band_top_percent": {"V 3d": 61, "F 2p": 29, "Cu 3d": 8, "the rest": 2}, "shares_within_0.3_eV_of_the_conduction_band_bottom_percent": {"V 3d": 79, "F 2p": 18, "Cu 3d": 1, "Ba 5d": 1, "the rest": 2}, "shares_of_the_highest_filled_state_percent": {"V 3d": 56, "F 2p": 30, "Cu 3d": 12, "the rest": 2}, "shares_of_the_lowest_empty_state_percent": {"V 3d": 80, "F 2p": 17, "Ba 5d": 1, "the rest": 2}}, "ground_state": {"method": "r²SCAN+U", "program": "our DFT code", "energy_above_hull_meV_per_atom": 7, "magnetic_order": "antiferromagnetic", "kind_of_order_is_decided_in_this_method": false}, "notes_on_the_results": {"notes": ["The highest energy at which Ba 5p holds most of the states is −10.05 eV, and the next band begins 3.60 eV above that.", "The remaining notes are on the crystal's structure and ground state.", "The magnetic order is undecided, since the lowest states are too close to rank with confidence.", "The electrons with a U may settle in several states, and this is the lowest that a search found in this cell."]}, "run_times": {"this_property": ["Our DFT code, r²SCAN+U single point with density of states, 2 runs (34 atoms, 60 k-points, 385-point k-mesh for the density of states, spin-polarised): 5.8 to 6.0 min each on 16 vCPUs (AMD EPYC).", "Of these, the runs added for the analysis of the shells (methods run: r²SCAN+U) used 94 vCPU-minutes.", "Of these, the runs added for the analysis of the band edges (methods run: r²SCAN+U) used 95 vCPU-minutes.", "A calculation may also rest on runs that weren't added for it."]}}